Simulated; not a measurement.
{"formula": "Li8InO6", "space_group": "R-3", "property": "Bader charges", "method": {"name": "r²SCAN, with Bader's analysis of the density", "program": "our DFT code", "known_error": "In our tests on over 100 crystals, our DFT code's and VASP's mean charges of an element differed by 0.01 e in the median, and by about 0.3 e at most, in perchlorates, where our DFT code's match a calculation with all the electrons."}, "notes": ["A Bader charge is not an oxidation state: in a salt it's usually smaller, and in an alloy it also counts how the atoms share the space.", "Our own script averages the atoms' charges, and gives any maximum of the density on a bond between two like atoms of a non-metal or metalloid to those atoms.", "Electrons between the atoms, as in an electride, count as an atom's unless the density has a maximum there."], "caution": "The crystal's structure or ground state is in some doubt; see the notes after the results.", "structure": {"cell": {"a": 5.475, "c": 15.5}, "sites": [["Li", "6c", 0, 0, 0.3454], ["Li", "18f", 0.0169, 0.3655, 0.8795], ["In", "3a", 0, 0, 0], ["O", "18f", 0.0086, 0.3548, 0.7502]], "relaxed_in": "r²SCAN", "starting_structure": "a calculated one from the Open Quantum Materials Database"}, "values": {"mean_charges_e": {"Li": 0.88, "In": 1.88, "O": -1.49}, "mean_basin_volumes_Å3": {"Li": 2.9, "In": 11.4, "O": 16.6}}, "ground_state": {"method": "r²SCAN", "program": "our DFT code", "energy_above_hull_meV_per_atom": 59, "magnetic_order": "ferromagnetic", "kind_of_order_is_decided_in_this_method": false}, "notes_on_the_results": {"notes": ["The remaining notes are on the crystal's structure and ground state.", "DFT often gives a metal weak moments that the real one lacks, so this one's may not be real.", "The ground state's Fermi level lies about 0.2 eV below a gap of about 4.9 eV, with 1 hole between them for every 15 atoms. The crystal's carriers and moments are those of holes in its anions' p bands. A functional without exact exchange spreads such holes too far, and so can a hybrid on the same symmetric structure. A real crystal would probably trap them, on single anions or in bonds between two, and not be a magnetic metal."]}, "run_times": {"this_property": ["Our DFT code, r²SCAN single point with Bader charges (15 atoms, 9×9×9 k-mesh, spin-polarised): 19 s on 16 vCPUs (Intel Xeon)."]}}